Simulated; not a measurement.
{"formula": "Y2Cu3AgAl4", "space_group": "P-4m2", "property": "plasma frequency and Fermi velocity", "method": {"name": "r²SCAN", "program": "The DFT code and BoltzTraP2 26.3.1", "known_error": "In our tests on 28 metals, its plasma frequencies missed the measured ones by 13% in the median and were mostly too high, most of all in the magnets Fe and FeSn, at 1.7 and 2.6 times the measured."}, "notes": ["BoltzTraP2 interpolated the bands from 1887 irreducible k-points. The sums over the Fermi surface are at 300 K, without spin–orbit coupling. The plasma frequency is Drude's, unscreened. All electrons are taken to have one mean free path λ, which isn't calculated. Correlations that make electrons heavier are left out."], "values": {"plasma_frequency_eV": 5.69, "rms_fermi_velocity_1e5_m_per_s": 7.0, "resistivity_times_mean_free_path_1e-16_ohm_m2": 11.1, "lowest_plasma_frequency_eV": 5.04, "highest_plasma_frequency_eV": 5.99, "resistivity_times_mean_free_path_along_best_axis_1e-16_ohm_m2": 9.83, "resistivity_times_mean_free_path_along_worst_axis_1e-16_ohm_m2": 15.0}, "structure": {"cell": {"a": 4.151, "c": 10.274}, "sites": [["Y", "2g", 0, 0.5, 0.2561], ["Cu", "1a", 0, 0, 0], ["Cu", "2g", 0, 0.5, 0.6292], ["Ag", "1b", 0.5, 0.5, 0], ["Al", "1c", 0.5, 0.5, 0.5], ["Al", "1d", 0, 0, 0.5], ["Al", "2g", 0, 0.5, 0.8605]], "relaxed_in": "r²SCAN", "starting_structure": "a calculated one from the Alexandria database"}, "ground_state": {"method": "r²SCAN", "program": "dft", "energy_above_hull_meV_per_atom": 50, "magnetic_order": "none"}, "notes_on_the_results": {"notes": ["The plasma frequency is 5.99 eV in the ab plane and 5.04 along c, with a root mean square of 5.69. On their own k-mesh, these sums have 0.45 states per eV and atom at the Fermi level.", "The resistivity times λ is 9.83 × 10⁻¹⁶ Ω m² in the ab plane and 15.0 along c, with a harmonic mean of 11.1."]}, "run_times": {"this_property": ["r²SCAN single point with band energies (10 atoms, 256 k-points, bands at 50 k-points): 34 s on 4 vCPUs (Intel Xeon).", "r²SCAN single point with band energies, 9 runs (10 atoms, 256 k-points): from 14 s (bands at 126 k-points) to 33 s (bands at 943 k-points) on 16 vCPUs, summing to 3.3 min.", "BoltzTraP2, band interpolation and Boltzmann transport, 5 runs (10 atoms, 7 bands): from 11 s (288 irreducible k-points) to 27 s (1,887 irreducible k-points) on 4 vCPUs (Intel Xeon), summing to 76 s.", "Together these used 60 vCPU-minutes."]}}